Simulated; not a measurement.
{"formula": "Cr23C6", "space_group": "Fm-3m", "property": "relaxed structure and ground state", "method": {"name": "vdW-DF-cx", "program": "VASP 6.6.1", "in_general": "The crystal is relaxed with density functional theory in VASP, a plane-wave PAW code, using vdW-DF-cx, a nonlocal van der Waals functional, with spin. DFT starts from a learned potential's guess (PET-MAD or PET-OMat) where that lies near the starting structure, and from the starting structure too where the guess goes far. A few collinear magnetic orders are tried wherever a moment survives, and the relaxation keeps the starting symmetry unless such an order lowers it. All this is at 0 K, for perfectly ordered crystals, without zero-point energy, spin–orbit coupling or a Hubbard U. VASP gives the energies, forces and stresses, and our own optimiser moves the atoms and the cell, with the stress corrected for the finite cutoff."}, "structure": {"cell": {"a": 10.454}, "sites": [["Cr", "4a", 0, 0, 0], ["Cr", "8c", 0.25, 0.25, 0.25], ["Cr", "32f", 0.3811, 0.3811, 0.3811], ["Cr", "48h", 0, 0.1699, 0.1699], ["C", "24e", 0.2765, 0, 0]], "relaxed_in": "vdW-DF-cx", "starting_structure": "a measured one from the Crystallography Open Database", "before_relaxation": {"space_group": "Fm-3m", "cell": {"a": 10.65}, "sites": [["Cr", "4a", 0, 0, 0], ["Cr", "8c", 0.25, 0.25, 0.25], ["Cr", "32f", 0.3809, 0.3809, 0.3809], ["Cr", "48h", 0, 0.1699, 0.1699], ["C", "24e", 0.2765, 0, 0]]}}, "values": {"volume_Å3_per_atom": 9.85, "density_g_per_cm3": 7.37, "formation_energy_eV_per_atom": -0.138, "band_gap_eV": 0.0, "magnetic_order": "none"}, "measured": ["Measured at an unlisted temperature: a = 10.650 Å (Bowman et al., Acta Crystallographica B 28, 3102, 1972; COD 2107332). The relaxed volume is 5.4% smaller. In the measured cell, the relaxed fractional coordinates put every atom within 0.01 Å of its measured place."], "notes_on_the_results": {"notes": ["Relaxed Cr₂₃C₆: space group Fm-3m, 29 atoms in the primitive cell, 9.85 Å³ per atom, 7.37 g/cm³", "Neighbours: Cr1 has 12 Cr at 2.51 Å [cuboctahedron]. Cr2 has 16 Cr (4 at 2.37 and 12 at 2.87 Å). Cr3 has 3 C at 2.07 Å and 10 Cr (1 at 2.37, 3 at 2.49 and 6 at 2.59 Å). Cr4 has 2 C at 2.10 Å (154° apart) and 12 Cr at 2.37 to 2.87 Å. C has 8 Cr (4 at 2.07 and 4 at 2.10 Å) [CCr₈ square antiprism].", "Formation energy: −0.138 eV per atom, from antiferromagnetic bcc Cr (space group Im-3m) and graphite (space group P6_3/mmc).", "Magnetism: no moments. No lower state came from starting with parallel or opposed spins.", "Band gap (vdW-DF-cx): none, so it is a metal. The density of states at the Fermi level, averaged over about 0.1 eV, is 0.67 per eV per atom."]}, "run_times": {"this_calculation": ["The learned potential PET-OMat, first guess at the structure, which DFT may not use (29 atoms): 7 s on 4 vCPUs (Intel Xeon).", "VASP, vdW-DF-cx single point, 17 runs: from 2.5 min (29 atoms, 108 k-points, light settings) to 53 min (58 atoms, 54 k-points, spin-polarised, light settings) on 32 vCPUs, summing to 2.7 h.", "The learned potential PET-OMat, finite-difference Hessian to precondition DFT's relaxation, 3 runs (29 atoms): 8 to 14 s each on 4 vCPUs (AMD EPYC), summing to 34 s.", "VASP, vdW-DF-cx relaxation, 3 runs (29 atoms, 4×4×4 k-mesh): from 8.9 min (3 steps) to 47 min (spin-polarised, 8 steps) on 32 vCPUs, summing to 91 min.", "VASP, vdW-DF-cx single point with band energies (29 atoms, 6×6×6 k-mesh, bands at 32 k-points): 15 min on 32 vCPUs (AMD EPYC).", "Together these used 145 vCPU-hours."]}}